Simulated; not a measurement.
{"formula": "PbTiO3", "space_group": "P4mm", "property": "a dopant's or impurity's charge states, levels and formation energy", "of": {"defect": "Ru on Ti's site"}, "series": ["Guests on Ti's site in PbTiO3 (P4mm)", "Ru on Ti's site in different crystals"], "results": {"r²SCAN": {"method": {"name": "r²SCAN supercell at one k-point, searched from several starting structures in PBEsol, corrected for its size, and set against HSE06's band edges, with the energies of the states that are stable or nearly so from a larger supercell of 115 atoms", "program": "VASP 6.6.1 for the supercells and the alignment of the band edges, and our DFT code for the host's permittivities, gap in HSE06 and competing phases, with our own scripts for the search, the relaxations and the size correction", "known_error": "As it's run here, against 33 measured levels of 4d and 5d metals on a site (21 in Si or Ge), this method was 0.18 eV off on average, or 14% of the gap (35% at worst), and mostly too high, where guessing mid-gap is 26% off. Any that it didn't find in the gap (5) count as at its edge. That passed our mark. The tests of the method as it's run here weren't blind: the calculation, and our rules for which values count, were refined after results on those cases had been seen, though nothing was fitted to them. Formation energies were checked only for 8 interstitial 3d metals in Si, and were 0.43 eV (16%) from measured ones on average, and mostly too low.", "formation_energies": "They are VASP's, all shifted by under 0.01 eV, which is our DFT code's difference from it on single points at a charge of 0, each with its own elements. That is because VASP's PAW files here are lighter."}, "values": {"host_band_gap_in_HSE06_eV": 3.06, "stable_charges": [2, 1, 0, -1, -2], "transition_levels": [{"charges": "+2/+1", "above_valence_band_eV": 0.06, "below_conduction_band_eV": 2.99}, {"charges": "+1/0", "above_valence_band_eV": 1.33, "below_conduction_band_eV": 1.73}, {"charges": "0/-1", "above_valence_band_eV": 1.97, "below_conduction_band_eV": 1.09}, {"charges": "-1/-2", "above_valence_band_eV": 2.2, "below_conduction_band_eV": 0.86}], "formation_energy_with_fermi_level_at_valence_band_top_eV": {"+4": -0.36, "+3": -0.52, "+2": -0.54, "+1": -0.48, "0": 0.85, "-1": 2.82, "-2": 5.01, "-3": 9.01, "-4": 12.09}, "formation_energy_with_fermi_level_in_mid_gap_eV": 0.85, "growth_for_these_energies": {"favours_the_defect": "most", "chemical_potentials_from_elements_at_0_K_eV": {"Ru": 0.0, "Ti": -6.58}, "in_equilibrium_with": ["elemental Ru", "solid PbO from the Materials Project", "solid Pb₄Ru₄O₁₃ from the Materials Project"]}, "unpaired_electrons": {"+2": 2, "+1": 3, "0": 2, "-1": 1, "-2": 0}, "capture_of_a_carrier": {"charge_before": 1, "captures": "electron", "zero_phonon_line_eV": 1.72, "relaxation_energy_eV": 0.51, "mean_phonon_energy_meV": 75, "huang_rhys_factor": 6.8, "classical_barrier_to_nonradiative_capture_eV": 0.71, "emission_peak_if_radiative_eV": 1.21, "emission_width_at_300_K_eV": 0.49}}, "bader_charges": {"method": "Bader's partition of r²SCAN's density in our DFT code, on VASP's structures and spins, in units of e. They are usually much smaller than formal charges.", "by_the_cell's_charge": {"+2": {"guest": 2.23, "atom_that_it_replaces": 2.28, "nearest_neighbours": [{"element": "O", "count": 5, "mean_charge": -1.04, "in_the_perfect_crystal": -1.25}]}, "+1": {"guest": 2.11, "atom_that_it_replaces": 2.28, "nearest_neighbours": [{"element": "O", "count": 5, "mean_charge": -1.11, "in_the_perfect_crystal": -1.25}]}, "0": {"guest": 1.87, "atom_that_it_replaces": 2.28, "nearest_neighbours": [{"element": "O", "count": 5, "mean_charge": -1.14, "in_the_perfect_crystal": -1.25}]}, "−1": {"guest": 1.62, "atom_that_it_replaces": 2.28, "nearest_neighbours": [{"element": "O", "count": 6, "mean_charge": -1.19, "in_the_perfect_crystal": -1.24}]}, "−2": {"guest": 1.35, "atom_that_it_replaces": 2.28, "nearest_neighbours": [{"element": "O", "count": 6, "mean_charge": -1.21, "in_the_perfect_crystal": -1.24}]}}}, "second_code": {"method": "Our DFT code repeated the stable states in r²SCAN as single points on VASP's structures and spins, with its own PAW files and its own energies of the elements. It then searched each for a lower electronic state, with the spin free and the atoms held. The structures, the band edges, any change in a larger supercell and any hydrogen-like estimate are taken from the first calculation, so those aren't checked.", "levels_above_valence_band": {"(+2/+1)": {"VASP_eV": 0.06, "dft_eV": 0.1, "difference_as_percent_of_the_gap": 1.4}, "(+1/0)": {"VASP_eV": 1.33, "dft_eV": 1.33, "difference_as_percent_of_the_gap": -0.1}, "(0/−1)": {"VASP_eV": 1.97, "dft_eV": 2.0, "difference_as_percent_of_the_gap": 1.1}, "(−1/−2)": {"VASP_eV": 2.2, "dft_eV": 2.22, "difference_as_percent_of_the_gap": 0.8}}, "formation_energy_from_the_elements_in_mid_gap": {"VASP_eV": 7.44, "dft_eV": 7.43, "difference_as_percent": 0.0}, "search_by_charge": {"+2": "It found no state more than 0.05 eV lower.", "+1": "It found no state more than 0.05 eV lower.", "0": "It found no state more than 0.05 eV lower.", "−1": "It found no state more than 0.05 eV lower.", "−2": "It found no state more than 0.05 eV lower."}}, "g0w0": {"method": "Our DFT code ran G₀W₀ from r²SCAN, without spin–orbit coupling, on the host's own cell, with a k-mesh of 4×4×3, and on the defect's closed shells, with the supercell's 60 sites and one k-point. A closed shell's quasiparticle gives the level with the atoms held, and our own code corrects that for the cell's size, taking its charge as a point. VASP's energy of the relaxation that follows is added where an electron leaves, and subtracted where one arrives. A level that takes several electrons at once is the mean of its steps. These levels weren't converged in the cell's size or checked against measurements, and a d or f level can depend strongly on the functional from which G₀W₀ starts.", "host's_gap_eV": 3.33, "levels": {"(−1/−2)": {"r²SCAN's_level_as_percent_of_HSE06's_gap": 72, "G₀W₀'s_level_above_its_valence_band_eV": 2.51, "as_percent_of_its_gap": 75, "steps": [{"from_charge": -2, "to_charge": -1, "G₀W₀'s_level_with_the_atoms_held_eV": 1.94, "r²SCAN's_relaxation_energy_eV": 0.49, "change_in_a_larger_supercell_eV": 0.07}]}}}}, "HSE06": {"method": {"name": "HSE06 supercell at one k-point, with the atoms relaxed from where r²SCAN left them after a search in PBEsol, and also from where the other hybrid did, and from its own state with a further hole, and corrected for its size, with r²SCAN's changes of energy in a larger supercell of 115 atoms", "program": "Our DFT code, after the semilocal runs in VASP 6.6.1, with our own scripts for the search, the relaxations and the size correction", "known_error": "As it's run here, against 33 measured levels of 4d and 5d metals on a site (21 in Si or Ge), this method was 0.12 eV off on average, or 10% of the gap (32% at worst), and mostly too high, where guessing mid-gap is 26% off. Any that it didn't find in the gap (6) count as at its edge. That passed our mark. The tests of the method as it's run here weren't blind: the calculation, and our rules for which values count, were refined after results on those cases had been seen, though nothing was fitted to them."}, "values": {"host_band_gap_eV": 3.12, "stable_charges": [1, 0, -1, -2], "transition_levels": [{"charges": "+1/0", "above_valence_band_eV": 1.12, "below_conduction_band_eV": 1.99}, {"charges": "0/-1", "above_valence_band_eV": 1.98, "below_conduction_band_eV": 1.14}, {"charges": "-1/-2", "above_valence_band_eV": 2.32, "below_conduction_band_eV": 0.8}], "capture_of_a_carrier": {"charge_before": -1, "captures": "hole", "zero_phonon_line_eV": 1.98, "relaxation_energy_eV": 0.89, "mean_phonon_energy_meV": 70, "huang_rhys_factor": null, "classical_barrier_to_nonradiative_capture_eV": 0.33, "emission_peak_if_radiative_eV": 1.09, "emission_width_at_300_K_eV": 0.63}}}, "DD-RSH-CAM": {"method": {"name": "DD-RSH-CAM supercell at one k-point, with the atoms relaxed from where r²SCAN left them after a search in PBEsol, and from its own state with a further hole, and corrected for its size, with r²SCAN's changes of energy in a larger supercell of 115 atoms", "program": "Our DFT code, after the semilocal runs in VASP 6.6.1, with our own scripts for the search, the relaxations and the size correction", "known_error": "As it's run here, against 31 measured levels of 4d and 5d metals on a site (21 in Si or Ge), this method was 0.17 eV off on average, or 13% of the gap (32% at worst), and mostly too high, where guessing mid-gap is 25% off. Any that it didn't find in the gap (6) count as at its edge. That passed our mark. It gave no value for 2 more. The tests of the method as it's run here weren't blind: the calculation, and our rules for which values count, were refined after results on those cases had been seen, though nothing was fitted to them."}, "values": {"host_band_gap_eV": 3.86, "stable_charges": [1, 0, -1, -2, -4], "further_charges_may_be_stable": true, "transition_levels": [{"charges": "+1/0", "above_valence_band_eV": 1.26, "below_conduction_band_eV": 2.6}, {"charges": "0/-1", "above_valence_band_eV": 2.22, "below_conduction_band_eV": 1.64}, {"charges": "-1/-2", "above_valence_band_eV": 2.55, "below_conduction_band_eV": 1.31}, {"charges": "-2/-4", "above_valence_band_eV": 3.75, "below_conduction_band_eV": 0.11}], "capture_of_a_carrier": {"charge_before": -1, "captures": "hole", "zero_phonon_line_eV": 2.22, "relaxation_energy_eV": 1.03, "mean_phonon_energy_meV": 72, "huang_rhys_factor": null, "classical_barrier_to_nonradiative_capture_eV": 0.35, "emission_peak_if_radiative_eV": 1.2, "emission_width_at_300_K_eV": 0.68}}}}, "agreement": "The functionals r²SCAN, HSE06 and DD-RSH-CAM agree that this defect can turn positive (a donor level) or negative (an acceptor level), but not on its charges: in r²SCAN it is stable at a charge of +2, +1, 0, −1 and −2; in HSE06 at +1, 0, −1 and −2; in DD-RSH-CAM at +1, 0, −1, −2 and −4. A level counts here however deep it is, and needn't dope the crystal. Further charges may be stable in DD-RSH-CAM. Of the levels that can be compared, (+1/0) differs most: r²SCAN, HSE06 and DD-RSH-CAM put it 43%, 36% and 33% of the way up their gaps, and differ by 10% of the gap. These results aren't independent: the hybrids start from r²SCAN's structures and spins, from each other's, or from their own with a further hole, and try no other charge, and r²SCAN takes HSE06's band edges.", "formation_energy_from_the_elements_in_mid_gap": {"about": "The guest comes from its element at 0 K, and any atom that it replaces returns to its own, so no compound limits their chemical potentials. The Fermi level is in the middle of HSE06's gap, and each method has its own lowest charge there. The elements have r²SCAN's structures and magnetic orders in each method, but for weak moments and moves worth under 0.05 eV, and any change that r²SCAN found in a larger supercell is added in each, unless the notes on HSE06 say otherwise. Unless it's noted otherwise, the r²SCAN and rev-vdW-DF2 values are VASP's, shifted by our DFT code's difference from it on single points in r²SCAN. The HSE06 value comes from the same code and supercells as its levels, with no dispersion forces. The rev-vdW-DF2 value comes from single points in VASP on r²SCAN's structures and spins, at each charge within 0.5 eV of the lowest in r²SCAN. HSE06's and rev-vdW-DF2's formation energies haven't been checked against measurements. HSE06's value rests on elemental Ru and Ti, and a hybrid is poorly suited to a metal with partly filled d bands.", "r²SCAN": {"program": "VASP, shifted towards our DFT code", "charge": 0, "energy_eV": 7.43}, "HSE06": {"program": "our DFT code", "charge": 0, "energy_eV": 7.29, "by_charge_with_fermi_level_at_valence_band_top_eV": {"+1": 6.16, "0": 7.29, "−1": 9.27, "−2": 11.58}}, "rev-vdW-DF2": {"program": "VASP, shifted towards our DFT code", "charge": 0, "energy_eV": 7.42}, "agreement": {"on_the_sign": "they agree", "spread_eV": 0.14, "spread_as_percent_of_the_mean_size": 2}}, "explaining_quantities": {"about": "These are for the first supercell, and the charges that came out stable, except those whose energy is only an estimate. Each functional relaxes from the last one's structure, and stops once it's predicted to gain under 8 meV more (16 in r²SCAN, after its first step), so distances may be a few hundredths of an Å off its own minimum, or still the last one's. One k-point can split bonds that should be equal, by as much as 6% for a soft centre in a narrow gap, and so a splitting of that size doesn't show a real distortion. A guest's move off its site may be false too. Orbitals are Kohn–Sham ones at the supercell's one k-point, which misses the band edges, and count from that functional's own valence-band top with no correction for the cell's charge, so they aren't transition levels. The nearest atoms needn't all be bonded.", "host_band_edges_on_r²SCAN's_structure_with_the_mean_potentials_aligned": {"r²SCAN": {"valence_band_top_eV": 0.0, "conduction_band_bottom_eV": 2.14}, "HSE06": {"valence_band_top_eV": -0.37, "conduction_band_bottom_eV": 2.69}}, "host_static_permittivity_in_r²SCAN_principal_values": [16.8, 52.2, 52.2], "r²SCAN": {"moments_and_shares": "within VASP's atomic spheres", "nearest_atoms_of_the_replaced_atom_Å": {"O": [1.76, 1.97, 1.97, 1.97, 1.97]}, "by_charge": {"+2": {"nearest_atoms_Å": {"O": [1.76, 1.88, 1.89, 1.96, 1.96]}, "guest_off_its_site_Å": 0.28, "largest_move_of_a_host_atom_Å": 0.28, "the_cell's_moment_μB": 2, "moment_on_the_guest_μB": 1.29, "highest_filled_orbital": {"eV": -0.34, "percent_on_the_guest": 26}, "lowest_empty_orbital": {"eV": 0.01, "percent_on_the_guest": 44}}, "+1": {"nearest_atoms_Å": {"O": [1.81, 1.95, 1.95, 1.96, 1.96, 2.26]}, "guest_off_its_site_Å": 0.28, "largest_move_of_a_host_atom_Å": 0.23, "the_cell's_moment_μB": 3, "moment_on_the_guest_μB": 1.91, "highest_filled_orbital": {"eV": -0.26, "percent_on_the_guest": 37}, "lowest_empty_orbital": {"eV": 1.07, "percent_on_the_guest": 62}}, "0": {"nearest_atoms_Å": {"O": [1.81, 2.01, 2.01, 2.01, 2.01, 2.26]}, "guest_off_its_site_Å": 0.27, "largest_move_of_a_host_atom_Å": 0.21, "the_cell's_moment_μB": 2, "moment_on_the_guest_μB": 1.39, "highest_filled_orbital": {"eV": 0.82, "percent_on_the_guest": 65}, "lowest_empty_orbital": {"eV": 1.72, "percent_on_the_guest": 68}}, "-1": {"nearest_atoms_Å": {"O": [1.95, 2.0, 2.0, 2.05, 2.06, 2.24]}, "guest_off_its_site_Å": 0.32, "largest_move_of_a_host_atom_Å": 0.18, "the_cell's_moment_μB": 1, "moment_on_the_guest_μB": 0.82, "highest_filled_orbital": {"eV": 1.28, "percent_on_the_guest": 71}, "lowest_empty_orbital": {"eV": 1.95, "percent_on_the_guest": 72}}, "-2": {"nearest_atoms_Å": {"O": [2.04, 2.05, 2.05, 2.05, 2.07, 2.22]}, "guest_off_its_site_Å": 0.37, "largest_move_of_a_host_atom_Å": 0.33, "the_cell's_moment_μB": 0, "highest_filled_orbital": {"eV": 1.44, "percent_on_the_guest": 75}, "lowest_empty_orbital": {"eV": 2.45, "percent_on_the_guest": 9}}}}, "HSE06": {"moments_and_shares": "Hirshfeld's and Voronoi's, in our DFT code", "nearest_atoms_of_the_replaced_atom_Å": {"O": [1.72, 1.98, 1.98, 1.98, 1.98]}, "by_charge": {"+1": {"nearest_atoms_Å": {"O": [1.78, 1.94, 1.94, 1.95, 1.95]}, "guest_off_its_site_Å": 0.3, "largest_move_of_a_host_atom_Å": 0.24, "the_cell's_moment_μB": 3, "moment_on_the_guest_μB": 1.9, "highest_filled_orbital": {"eV": -0.49, "percent_on_the_guest": 7}, "lowest_empty_orbital": {"eV": 1.9, "percent_on_the_guest": 54}}, "0": {"nearest_atoms_Å": {"O": [1.78, 2.01, 2.01, 2.01, 2.01]}, "guest_off_its_site_Å": 0.27, "largest_move_of_a_host_atom_Å": 0.21, "the_cell's_moment_μB": 2, "moment_on_the_guest_μB": 1.36, "highest_filled_orbital": {"eV": 0.34, "percent_on_the_guest": 52}, "lowest_empty_orbital": {"eV": 2.81, "percent_on_the_guest": 56}}, "-1": {"nearest_atoms_Å": {"O": [1.94, 2.02, 2.02, 2.07, 2.07, 2.29]}, "guest_off_its_site_Å": 0.32, "largest_move_of_a_host_atom_Å": 0.17, "the_cell's_moment_μB": 1, "moment_on_the_guest_μB": 0.78, "highest_filled_orbital": {"eV": 0.88, "percent_on_the_guest": 58}, "lowest_empty_orbital": {"eV": 3.1, "percent_on_the_guest": 59}}, "-2": {"nearest_atoms_Å": {"O": [2.07, 2.07, 2.07, 2.08, 2.09, 2.26]}, "guest_off_its_site_Å": 0.37, "largest_move_of_a_host_atom_Å": 0.37, "the_cell's_moment_μB": 0, "highest_filled_orbital": {"eV": 1.22, "percent_on_the_guest": 64}, "lowest_empty_orbital": {"eV": 3.36, "percent_on_the_guest": 3}}}}, "DD-RSH-CAM": {"moments_and_shares": "Hirshfeld's and Voronoi's, in our DFT code", "nearest_atoms_of_the_replaced_atom_Å": {"O": [1.71, 1.98, 1.98, 1.98, 1.98]}, "by_charge": {"+1": {"nearest_atoms_Å": {"O": [1.75, 1.94, 1.94, 1.94, 1.95]}, "guest_off_its_site_Å": 0.3, "largest_move_of_a_host_atom_Å": 0.26, "the_cell's_moment_μB": 3, "moment_on_the_guest_μB": 1.98, "highest_filled_orbital": {"eV": -0.51, "percent_on_the_guest": 1}, "lowest_empty_orbital": {"eV": 2.56, "percent_on_the_guest": 56}}, "0": {"nearest_atoms_Å": {"O": [1.76, 2.02, 2.02, 2.02, 2.02]}, "guest_off_its_site_Å": 0.27, "largest_move_of_a_host_atom_Å": 0.22, "the_cell's_moment_μB": 2, "moment_on_the_guest_μB": 1.39, "highest_filled_orbital": {"eV": 0.01, "percent_on_the_guest": 45}, "lowest_empty_orbital": {"eV": 3.54, "percent_on_the_guest": 54}}, "-1": {"nearest_atoms_Å": {"O": [1.93, 2.03, 2.03, 2.08, 2.08, 2.32]}, "guest_off_its_site_Å": 0.3, "largest_move_of_a_host_atom_Å": 0.17, "the_cell's_moment_μB": 1, "moment_on_the_guest_μB": 0.81, "highest_filled_orbital": {"eV": 0.57, "percent_on_the_guest": 55}, "lowest_empty_orbital": {"eV": 3.84, "percent_on_the_guest": 58}}, "-2": {"nearest_atoms_Å": {"O": [2.08, 2.09, 2.09, 2.1, 2.1, 2.3]}, "guest_off_its_site_Å": 0.35, "largest_move_of_a_host_atom_Å": 0.39, "the_cell's_moment_μB": 0, "highest_filled_orbital": {"eV": 0.91, "percent_on_the_guest": 66}, "lowest_empty_orbital": {"eV": 4.06, "percent_on_the_guest": 2}}, "-4": {"nearest_atoms_Å": {"O": [1.94, 2.13, 2.13, 2.9], "Pb": [2.56]}, "guest_off_its_site_Å": 0.96, "largest_move_of_a_host_atom_Å": 0.76, "the_cell's_moment_μB": 0, "highest_filled_orbital": {"eV": 1.83, "percent_on_the_guest": 42}, "lowest_empty_orbital": {"eV": 3.95, "percent_on_the_guest": 0}}}}}, "structure": {"host": {"relaxed_in": "r²SCAN", "relaxed_by": "our DFT code", "cell": {"a": 3.842, "c": 4.483}, "sites": [["Pb", "1a", 0, 0, 0], ["Ti", "1b", 0.5, 0.5, 0.4515], ["O", "1b", 0.5, 0.5, 0.8398], ["O", "2c", 0.5, 0, 0.3487]], "starting_structure": "a measured one from the Crystallography Open Database"}, "defect_in_r²SCAN": {"supercell_vectors_Å": [[7.685, -3.842, 4.483], [3.842, 7.685, -4.483], [-3.842, 7.685, 4.483]], "the_16_nearest_atoms_from_the_guest_by_charge_Å": {"+2": [["O", 0.01, 0.0, 1.76], ["O", 1.86, 0.0, -0.28], ["O", -1.87, 0.0, -0.27], ["O", 0.0, 1.94, -0.23], ["O", 0.0, -1.95, -0.22], ["O", 0.0, -0.01, -2.26], ["Pb", -1.97, -2.03, -1.81], ["Pb", 1.98, 2.02, -1.83], ["Pb", -1.99, 2.04, -1.83], ["Pb", 2.0, -2.03, -1.82], ["Pb", 1.92, -1.92, 2.71], ["Pb", -1.95, -1.91, 2.72], ["Pb", -1.94, 1.9, 2.74], ["Ti", 0.0, 3.86, 0.26], ["Ti", 0.01, -3.87, 0.27], ["Ti", -3.89, 0.0, 0.24]], "+1": [["O", 0.02, 0.01, 1.81], ["O", 1.94, -0.01, -0.23], ["O", 0.0, 1.94, -0.22], ["O", -1.94, 0.0, -0.2], ["O", -0.01, -1.95, -0.21], ["O", -0.01, -0.01, -2.26], ["Pb", -1.99, -2.0, -1.77], ["Pb", 1.98, 1.99, -1.81], ["Pb", -2.0, 2.0, -1.79], ["Pb", 2.01, -2.0, -1.8], ["Pb", 1.9, -1.9, 2.7], ["Pb", -1.91, 1.89, 2.71], ["Pb", -1.92, -1.9, 2.7], ["Pb", 1.93, 1.93, 2.74], ["Ti", 3.86, 0.0, 0.27], ["Ti", 0.01, 3.86, 0.26]], "0": [["O", 0.02, 0.01, 1.81], ["O", 1.99, -0.01, -0.24], ["O", -2.0, 0.0, -0.22], ["O", 0.0, 2.0, -0.24], ["O", -0.01, -2.0, -0.22], ["O", -0.01, -0.01, -2.26], ["Pb", -1.98, -1.99, -1.75], ["Pb", 1.98, 1.99, -1.79], ["Pb", -1.99, 1.99, -1.77], ["Pb", 1.99, -2.0, -1.78], ["Pb", 1.89, -1.89, 2.68], ["Pb", -1.91, 1.88, 2.69], ["Pb", -1.92, -1.89, 2.68], ["Pb", 1.92, 1.91, 2.72], ["Ti", 3.84, 0.0, 0.25], ["Ti", 0.01, 3.85, 0.25]], "-1": [["O", 0.03, 0.02, 1.95], ["O", 1.99, -0.02, -0.17], ["O", -2.0, 0.01, -0.16], ["O", 0.01, 2.05, -0.12], ["O", -0.01, -2.05, -0.1], ["O", -0.02, -0.03, -2.24], ["Pb", -1.95, -1.99, -1.68], ["Pb", 1.94, 2.0, -1.72], ["Pb", -1.97, 2.0, -1.71], ["Pb", 1.97, -2.02, -1.71], ["Pb", 1.83, -1.84, 2.66], ["Pb", 1.82, 1.84, 2.68], ["Pb", -1.86, -1.83, 2.67], ["Pb", -1.86, 1.83, 2.69], ["Ti", 3.84, 0.0, 0.29], ["Ti", -3.86, 0.02, 0.27]], "-2": [["O", 2.04, -0.01, -0.01], ["O", -2.05, 0.0, -0.02], ["O", 0.02, 2.05, -0.02], ["O", -0.02, -2.05, -0.02], ["O", 0.03, 0.04, 2.07], ["O", -0.03, -0.03, -2.22], ["Pb", -1.95, -1.97, -1.6], ["Pb", 1.94, 1.97, -1.63], ["Pb", -1.97, 1.96, -1.62], ["Pb", 1.95, -1.99, -1.63], ["Pb", 1.73, 1.74, 2.61], ["Pb", -1.81, -1.78, 2.68], ["Pb", 1.84, -1.83, 2.69], ["Pb", -1.87, 1.82, 2.71], ["Ti", 3.85, -0.01, 0.37], ["Ti", -3.87, 0.02, 0.35]]}}}, "notes": {"on all the methods": ["Charges from +4 to −4 were calculated, in a supercell of 60 atoms whose images lie 9.7 Å apart. There, at one mean-value k-point, away from Γ, VASP relaxed 71 defect structures with PBEsol, and then, with r²SCAN, the best at each charge that the defect held. A relaxation stops, often at its first step in the second functional, once it is predicted to gain under 4 meV more in the first or 8 meV in the second (16 after its first step), and that gain is counted. One that runs out of steps may have up to 50 meV left. The size correction (after Kumagai and Oba) uses a static permittivity of 17 to 52 by axis. Of the structures in PBEsol, 28 began from random distortions, at charges of +4, +3, +2, +1, 0, −1 and −2. Where PBEsol left other forms near the best there, the lowest few were relaxed in r²SCAN too. Last, four in PBEsol began from the best structure of a nearby charge. That stage found no clearly lower state that is counted.", "Only the nearest neighbours are listed, so longer bonds may be left out.", "Every value leaves out spin–orbit coupling, which in r²SCAN narrows the host's gap by 0.02 eV (1%).", "The host was relaxed with its symmetry kept. On a coarser k-mesh that both codes took, VASP's gap with the supercell's PAW files differs from our DFT code's in HSE06 by −0.065 eV (−2.1%), and in DD-RSH-CAM by −0.062 eV (−1.7%). The conduction-band bottom is set by our DFT code's gap, so depths below it from VASP's cells would change by as much against VASP's own.", "DD-RSH-CAM's share of exact exchange comes from the electronic permittivity in r²SCAN, and wasn't made self-consistent. Fitted to the screening in the random-phase approximation on r²SCAN's bands, its inverse range is 1.40 Å⁻¹.", "The search can still miss a lower structure. In 91 settled defects of a random sample, twelve further random starting structures at each charge that they held lowered the least energy at some Fermi level by over 0.1 eV in 11, in r²SCAN's first supercell. The median of those falls was 0.4 eV (17% of the gap), and the largest 1.9 eV. Counting unstable charges too, 27 of 424 states fell by over 0.1 eV. This record's values include no such further random structures.", "To scale any error here, 0.1 eV is 3.3% of this crystal's gap in HSE06. The tests and other runs of ours that the methods' notes cite mostly used earlier builds of the programs."], "on r²SCAN": ["Aligned by the mean electrostatic potential, HSE06's valence-band top lies 0.37 eV below r²SCAN's, and its conduction-band bottom 0.55 eV above r²SCAN's, whose gap is 2.14 eV with the supercell's settings. Unless it is said below, a deep level stays put while those edges move, so its depth changes by that edge's shift.", "With r²SCAN, VASP also relaxed the states that are stable or nearly so in a larger supercell, of 115 atoms whose images lie 12.2 Å apart, and corrected them likewise. That changed their energies by +0.02 eV at +4, +0.06 eV at +2, +0.01 eV at +1, +0.06 eV at 0, +0.12 eV at −1 and +0.20 eV at −2. One more state was run in that cell, but at a charge of +3, a carrier that was held in the first cell didn't stay localised there by our test, which can be too strict, so its energy is less sure. The results include those changes, while the structures and the relaxation that follows a capture are the first cell's. Any other charge takes the change of the nearest one that was repeated. Counting from the valence-band top, the first cell alone gave (+2/+1) at 0.11 eV; (+1/0) at 1.28 eV; (0/−1) at 1.90 eV; (−1/−2) at 2.12 eV.", "At a charge of −2, it has 6 O at 2.04 to 2.22 Å, where Ti had 5 O at 1.74 to 1.98 Å, and lies 0.4 Å off the site. At a charge of −1, with one unpaired electron and 75% of the atoms' spin on one Ru, it has 6 O at 1.95 to 2.24 Å, where Ti had 5 O at 1.74 to 1.98 Å, and lies 0.3 Å off the site. At a charge of 0, with two unpaired electrons and 73% of the atoms' spin on one Ru, it has 5 O at 1.81 to 2.01 Å, where Ti had 5 O at 1.74 to 1.98 Å, and lies 0.3 Å off the site. At a charge of +1, with three unpaired electrons and 69% of the atoms' spin on one Ru, it has 5 O at 1.81 to 1.96 Å, where Ti had 5 O at 1.74 to 1.98 Å, and lies 0.3 Å off the site. At a charge of +2, with two unpaired electrons and 69% of the atoms' spin on one Ru, it has 5 O at 1.76 to 1.96 Å, where Ti had 5 O at 1.74 to 1.98 Å, and lies 0.3 Å off the site.", "At a charge of +1 the defect can capture an electron from the conduction-band bottom, which frees 1.72 eV. The atoms then move, by 1.3 amu^½ Å in mass-weighted distance, and give 0.51 eV to phonons, so the emission peaks at 1.21 eV. Of that relaxation, 0.25 eV is the correction for the cell's size, mostly for the ions' polarisation beyond it. The motion and its forces are only those within the cell. By the forces that set off that motion, the phonons' mean energy is 75 meV, and so the Huang–Rhys factor is 6.8. That makes the band 0.46 eV wide at half its height in the cold, and 0.49 eV at 300 K. The two states' parabolas cross 0.71 eV up, which is the classical barrier to capture without light. Any error in HSE06's gap passes into these energies. Stiff modes rule the phonons' mean energy, so the Huang–Rhys factor is a lower bound. This isn't the light of a transition within Ru's own d or f shells, which wasn't calculated. In our tests of an earlier version of this method in GaN, emission peaks were 0.15 to 0.9 eV too low, or 4 to 26% of its gap.", "Where Ru has a partly filled d or f shell, its levels are less sure, since r²SCAN misplaces such a shell. That near the valence-band top, and at so high a charge, (+2/+1) may not lie in the gap at all, given the error of the correction for the cell's size.", "O₂ is taken as no richer than at 1000 K and 1 bar, and all else is at 0 K. With the Fermi level less than 0.48 eV above the valence-band top, or less than 0.55 eV below the conduction-band bottom, its energy is below zero, so it would form until it had pushed the Fermi level back.", "At a charge of +4 and +3, where it isn't stable, the last carriers may be the band's own, which only so small a cell holds near the defect. The level (+2/+1) lies inside r²SCAN's own valence band, and would leave the gap if it moved with that edge to HSE06's. The charge −1 is stable by only 0.12 eV, which is within this method's error, so it may not be stable at all. In such a compound of Pb and Ti, HSE06's gap may be too wide as well as too narrow, and the levels' depths err with it. The edges' error also passes into the formation energies of charged states, and of those with a shallow or localised carrier.", "The chemical potentials rest on energies at 0 K in r²SCAN, by our DFT code, of the elements, the host and any competing phases, each relaxed within its symmetry and searched for lower magnetic states in small cells. Those phases were picked from lists of known and predicted crystals by earlier calculations and learned potentials' estimates, so one may have been missed. Unmeasured cells that seem to be only the host with a little of the guest weren't counted.", "The potentials depend on a compound of which our lists have no measured structure. If it isn't really so stable, the defect would usually cost less."], "on HSE06": ["Our DFT code then relaxed the perfect cell and eleven of the defect's structures in HSE06, on the same lattice. The perfect cell's atoms moved by up to 0.04 Å, which gained 0.22 eV, and the defect's structures were given the same moves beforehand. The valence-band top and the gap of 3.12 eV are HSE06's by our DFT code for the crystal's own cell, whose atoms were relaxed likewise, but on a k-mesh and with its symmetry kept. That widened the gap by 0.06 eV.", "At each structure's end our DFT code searched for a lower electronic state, with the net spin free. The atoms were held in that search, so it can miss a state that is lower only once they have moved. At a charge of −4 the state that counts is that search's, with opposed moments and no net spin, and lies 0.03 eV below the state with no net spin from which the search began, which is part of its gain on relaxing.", "At a charge of −3 the defect was also relaxed from the structure and spin that it first had in DD-RSH-CAM, which gave no clearly lower state that it holds tightly. At a charge of +1 the defect was also relaxed from this hybrid's state at a charge of 0, with a further hole put on another O nearby, which gave no clearly lower state with that hole trapped.", "With r²SCAN, VASP also relaxed the states that are stable or nearly so in a larger supercell, of 115 atoms whose images lie 12.2 Å apart, and corrected them likewise. That changed their energies by +0.02 eV at +4, +0.06 eV at +2, +0.01 eV at +1, +0.06 eV at 0, +0.12 eV at −1 and +0.20 eV at −2. One more state was run in that cell, but at a charge of +3, a carrier that was held in the first cell didn't stay localised there by our test, which can be too strict, so its energy is less sure. HSE06 wasn't run in that cell, and its energies at those charges are given the same changes. Any other charge takes the change of the nearest one that was repeated.", "As the Fermi level rises through the gap, the defect's charge goes from +1 to 0, then −1, then −2. (+1/0) lies 1.12 eV above the valence-band top and 1.99 eV below the conduction-band bottom. (0/−1) lies 1.98 eV above the valence-band top and 1.14 eV below the conduction-band bottom. (−1/−2) lies 2.32 eV above the valence-band top and 0.80 eV below the conduction-band bottom.", "Counting from the valence-band top, the study from r²SCAN's energies, in HSE06's gap of 3.06 eV on r²SCAN's structure, has (+2/+1) at 0.06 eV; (+1/0) at 1.33 eV; (0/−1) at 1.96 eV; (−1/−2) at 2.20 eV.", "At a charge of −2, it has 6 O at 2.07 to 2.26 Å, where Ti had 5 O at 1.70 to 1.98 Å, and lies 0.4 Å off the site. At a charge of −1, with one unpaired electron and 76% of the atoms' spin on one Ru, it has 6 O at 1.94 to 2.29 Å, where Ti had 5 O at 1.70 to 1.98 Å, and lies 0.3 Å off the site. At a charge of 0, with two unpaired electrons and 68% of the atoms' spin on one Ru, it has 5 O at 1.78 to 2.01 Å, where Ti had 5 O at 1.70 to 1.98 Å, and lies 0.3 Å off the site. At a charge of +1, with three unpaired electrons and 63% of the atoms' spin on one Ru, it has 5 O at 1.78 to 1.95 Å, where Ti had 5 O at 1.70 to 1.98 Å, and lies 0.3 Å off the site.", "At a charge of −4 it can rearrange, but the best such structure that was found misses being stable by 0.75 eV where it comes nearest: it has 3 O at 1.93 to 2.12 Å, where Ti had 5 O at 1.70 to 1.98 Å (of which 2 O are now 2.86 Å away), and lies 0.9 Å off the site, and one O atom has moved 0.7 Å away from the defect's site.", "The defect's own relaxation in HSE06 gained 0.09 eV at +4, 0.07 eV at +3, 0.05 eV at +2, 0.01 eV at +1, 0.01 eV at 0, 0.03 eV at −1, 0.10 eV at −2, 0.07 eV at −3 and 0.12 eV at −4.", "At a charge of −1 the defect can capture a hole from the valence-band top, which frees 1.98 eV. The atoms then move, by 3.9 amu^½ Å in mass-weighted distance, and give 0.89 eV to phonons, so the emission peaks at 1.09 eV. Of that relaxation, 0.28 eV is the correction for the cell's size, mostly for the ions' polarisation beyond it. The motion and its forces are only those within the cell. By the forces that set off that motion, the phonons' mean energy is 70 meV. That makes the band 0.59 eV wide at half its height in the cold, and 0.63 eV at 300 K. The two states' parabolas cross 0.33 eV up, which is the classical barrier to capture without light. Any error in HSE06's gap passes into these energies. Stiff modes rule the phonons' mean energy, and far softer ones the atoms' motion, so that Huang–Rhys factor can't be trusted. This isn't the light of a transition within Ru's own d or f shells, which wasn't calculated. This hybrid's light, as it's calculated here, wasn't checked against measurement.", "Where Ru has a partly filled d or f shell, its levels are less sure, since its starting structures and spins come from semilocal functionals, and a hybrid too can misplace such a shell.", "In such a compound of Pb and Ti, HSE06's gap may be too wide as well as too narrow, and the levels' depths err with it.", "The search can miss holes that are trapped on separate anions, and the hybrid was given a further start for them only where its notes say so, on one choice of atoms. So a state with several holes may lie lower than any here, by some tenths of an eV or more, which would move or add levels on the valence band's side.", "A further hole began with its spin parallel to the others. "], "on DD-RSH-CAM": ["Our DFT code then relaxed the perfect cell and ten of the defect's structures in DD-RSH-CAM, on the same lattice. The perfect cell's atoms moved by up to 0.05 Å, which gained 0.43 eV, and the defect's structures were given the same moves beforehand. The valence-band top and the gap of 3.86 eV are DD-RSH-CAM's by our DFT code for the crystal's own cell, whose atoms were relaxed likewise, but on a k-mesh and with its symmetry kept. That widened the gap by 0.10 eV. DD-RSH-CAM's share of exact exchange falls from 100% at short range to 17% at long range, which is the inverse of the crystal's electronic permittivity, and is half way between at 0.3 Å. Where a band edge is made of d levels whose shell isn't full, DD-RSH-CAM's gap can be far too wide: by 1 to 3 eV in the monoxides from MnO to NiO (Liu et al., 2020, J. Phys.: Condens. Matter 32, 015502). In our tests it is 0.7 eV too wide in TiO₂, whose shell is empty, and in LiCoO₂, whose cobalt has no moment, it is 6.5 eV where HSE06 gives 4.2.", "At each structure's end our DFT code searched for a lower electronic state, with the net spin free. The atoms were held in that search, so it can miss a state that is lower only once they have moved. At a charge of +4 it found a state 0.07 eV lower, with a net moment of 0.0 μB, which isn't counted, since a carrier is in a band or a wide orbital there, which gains too much by exchange with itself in so small a cell. At a charge of −3 the state that counts is that search's, with three unpaired electrons, and lies 0.28 eV below the state with one unpaired electron from which the search began, which is part of its gain on relaxing. At a charge of −4 the state that counts is that search's, with opposed moments and no net spin, and lies 0.09 eV below the state with no net spin from which the search began, which is part of its gain on relaxing.", "At a charge of +1 the defect was also relaxed from this hybrid's state at a charge of 0, with a further hole put on another O nearby, which gave no clearly lower state with that hole trapped.", "With r²SCAN, VASP also relaxed the states that are stable or nearly so in a larger supercell, of 115 atoms whose images lie 12.2 Å apart, and corrected them likewise. That changed their energies by +0.02 eV at +4, +0.06 eV at +2, +0.01 eV at +1, +0.06 eV at 0, +0.12 eV at −1 and +0.20 eV at −2. One more state was run in that cell, but at a charge of +3, a carrier that was held in the first cell didn't stay localised there by our test, which can be too strict, so its energy is less sure. DD-RSH-CAM wasn't run in that cell, and its energies at those charges are given the same changes. Any other charge takes the change of the nearest one that was repeated.", "As the Fermi level rises through the gap, the defect's charge goes from +1 to 0, then −1, then −2, then −4. (+1/0) lies 1.26 eV above the valence-band top and 2.60 eV below the conduction-band bottom. (0/−1) lies 2.22 eV above the valence-band top and 1.64 eV below the conduction-band bottom. (−1/−2) lies 2.55 eV above the valence-band top and 1.31 eV below the conduction-band bottom. (−2/−4) lies 3.75 eV above the valence-band top and 0.11 eV below the conduction-band bottom. It takes more than one electron at once, but there the charge −3 lies 0.03 eV higher, so near that a negative U isn't shown.", "Counting from the valence-band top, the study from r²SCAN's energies, in HSE06's gap of 3.1 eV, has (+2/+1) at 0.06 eV; (+1/0) at 1.33 eV; (0/−1) at 1.96 eV; (−1/−2) at 2.20 eV. That puts (+2/+1) 2.99 eV, (+1/0) 1.72 eV, (0/−1) 1.09 eV and (−1/−2) 0.86 eV below HSE06's conduction-band bottom.", "At a charge of −2, it has 6 O at 2.08 to 2.30 Å, where Ti had 5 O at 1.69 to 1.98 Å, and lies 0.4 Å off the site. At a charge of −1, with one unpaired electron and 78% of the atoms' spin on one Ru, it has 6 O at 1.93 to 2.32 Å, where Ti had 5 O at 1.69 to 1.98 Å, and lies 0.3 Å off the site. At a charge of 0, with two unpaired electrons and 69% of the atoms' spin on one Ru, it has 5 O at 1.76 to 2.02 Å, where Ti had 5 O at 1.69 to 1.98 Å, and lies 0.3 Å off the site. At a charge of −4, it has 3 O at 1.94 to 2.13 Å, where Ti had 5 O at 1.69 to 1.98 Å (of which 2 O are now 2.90 Å away), and lies 1.0 Å off the site, and one O atom has moved 0.8 Å away from the defect's site. At a charge of +1, with three unpaired electrons and 66% of the atoms' spin on one Ru, it has 5 O at 1.75 to 1.95 Å, where Ti had 5 O at 1.69 to 1.98 Å, and lies 0.3 Å off the site.", "In DD-RSH-CAM some of the charge is in a band at a charge of +3, so that state is left out.", "The defect's own relaxation in DD-RSH-CAM gained 0.14 eV at +4, 0.05 eV at +2, 0.02 eV at +1, 0.02 eV at 0, 0.07 eV at −1, 0.24 eV at −2, 0.47 eV at −3 and 0.29 eV at −4.", "At a charge of −1 the defect can capture a hole from the valence-band top, which frees 2.22 eV. The atoms then move, by 4.1 amu^½ Å in mass-weighted distance, and give 1.03 eV to phonons, so the emission peaks at 1.20 eV. Of that relaxation, 0.29 eV is the correction for the cell's size, mostly for the ions' polarisation beyond it. The motion and its forces are only those within the cell. By the forces that set off that motion, the phonons' mean energy is 72 meV. That makes the band 0.64 eV wide at half its height in the cold, and 0.68 eV at 300 K. The two states' parabolas cross 0.35 eV up, which is the classical barrier to capture without light. Any error in DD-RSH-CAM's gap passes into these energies. Stiff modes rule the phonons' mean energy, and far softer ones the atoms' motion, so that Huang–Rhys factor can't be trusted. This isn't the light of a transition within Ru's own d or f shells, which wasn't calculated. This hybrid's light, as it's calculated here, wasn't checked against measurement.", "Where Ru has a partly filled d or f shell, its levels are less sure, since its starting structures and spins come from semilocal functionals, and a hybrid too can misplace such a shell. That near the conduction-band bottom, and at so high a charge, (−2/−4) may not lie in the gap at all, given the error of the correction for the cell's size.", "The search can miss holes that are trapped on separate anions, and the hybrid was given a further start for them only where its notes say so, on one choice of atoms. So a state with several holes may lie lower than any here, by some tenths of an eV or more, which would move or add levels on the valence band's side.", "A further hole began with its spin parallel to the others. "]}, "run_times": ["HSE06 single point, with a search for lower states, in our DFT code, 2 runs (60 atoms): 396 to 791 s each on 8 vCPUs (AMD EPYC, Intel Xeon).", "HSE06 relaxation, with a search for lower states, in our DFT code, 12 runs (60 atoms): 192 to 3,811 s each on 8 vCPUs (AMD EPYC, Intel Xeon).", "HSE06 band edges of the host in our DFT code (5 atoms): 8 s on 16 vCPUs (AMD EPYC).", "HSE06 relaxation of the host's own cell in our DFT code (5 atoms): 46 s on 8 vCPUs (Intel Xeon).", "HSE06 band edges of the host in our DFT code (5 atoms): 23 s on 8 vCPUs (Intel Xeon).", "DD-RSH-CAM single point, with a search for lower states, in our DFT code, 2 runs (60 atoms): 433 to 1,219 s each on 8 vCPUs (AMD EPYC, Intel Xeon).", "DD-RSH-CAM relaxation, with a search for lower states, in our DFT code, 11 runs (60 atoms): 430 to 4,042 s each on 8 vCPUs (AMD EPYC, Intel Xeon).", "DD-RSH-CAM band edges of the host in our DFT code (5 atoms): 13 s on 16 vCPUs (AMD EPYC).", "DD-RSH-CAM relaxation of the host's own cell in our DFT code (5 atoms): 74 s on 8 vCPUs (Intel Xeon).", "DD-RSH-CAM band edges of the host in our DFT code (5 atoms): 29 s on 8 vCPUs (AMD EPYC).", "HSE06 single point of a reference in our DFT code, 2 runs (2 atoms): 37 to 45 s each on 8 vCPUs (AMD EPYC).", "r²SCAN single point, with a search for lower states, in our DFT code, 6 runs (60 atoms): 57 to 210 s each on 8 vCPUs (AMD EPYC, Intel Xeon).", "r²SCAN single point of a reference in our DFT code, 2 runs (2 atoms): 6 to 10 s each on 8 vCPUs (AMD EPYC).", "G₀W₀ of the host in our DFT code (5 atoms): 7 s on 16 vCPUs (AMD EPYC).", "G₀W₀ of a doped supercell in our DFT code (60 atoms): 46 s on 16 vCPUs (AMD EPYC)."]}